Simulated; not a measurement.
{"formula": "MgAl2O4", "space_group": "P3m1", "property": "Bader charges", "method": {"name": "r²SCAN, with Bader's analysis of the density", "program": "our DFT code", "known_error": "In our tests on over 100 crystals, our DFT code's and VASP's mean charges of an element differed by 0.01 e in the median, and by about 0.3 e at most, in perchlorates, where our DFT code's match a calculation with all the electrons."}, "notes": ["A Bader charge is not an oxidation state: in a salt it's usually smaller, and in an alloy it also counts how the atoms share the space.", "Our own script averages the atoms' charges, and gives any maximum of the density on a bond between two like atoms of a non-metal or metalloid to those atoms.", "The remaining notes are on the crystal's structure and ground state.", "The gap in r²SCAN is typically 20 to 30% too narrow, by our tests."], "values": {"mean_charges_e": {"Mg": 1.74, "Al": 2.58, "O": -1.73}, "mean_basin_volumes_Å3": {"Mg": 4.7, "Al": 3.3, "O": 13.6}}, "structure": {"cell": {"a": 5.704, "c": 14.024}, "sites": [["Mg", "1a", 0, 0, 0], ["Mg", "1a", 0, 0, 0.2421], ["Mg", "1a", 0, 0, 0.6205], ["Mg", "1b", "1/3", "2/3", 0.2851], ["Mg", "1b", "1/3", "2/3", 0.9123], ["Mg", "1c", "2/3", "1/3", 0.5771], ["Al", "1b", "1/3", "2/3", 0.6653], ["Al", "1c", "2/3", "1/3", 0.335], ["Al", "1c", "2/3", "1/3", 0.9574], ["Al", "3d", 0.1622, 0.8378, 0.4554], ["Al", "3d", 0.4972, 0.5028, 0.1214], ["Al", "3d", 0.8309, 0.1691, 0.79], ["O", "1a", 0, 0, 0.3816], ["O", "1a", 0, 0, 0.8552], ["O", "1b", "1/3", "2/3", 0.0482], ["O", "1b", "1/3", "2/3", 0.5334], ["O", "1c", "2/3", "1/3", 0.2042], ["O", "1c", "2/3", "1/3", 0.7179], ["O", "3d", 0.1634, 0.8366, 0.7129], ["O", "3d", 0.1794, 0.8206, 0.1922], ["O", "3d", 0.4932, 0.5068, 0.3796], ["O", "3d", 0.5191, 0.4809, 0.8681], ["O", "3d", 0.813, 0.187, 0.0434], ["O", "3d", 0.847, 0.153, 0.5282]], "relaxed_in": "r²SCAN", "starting_structure": "a calculated one from the Materials Project"}, "ground_state": {"method": "r²SCAN", "program": "our DFT code", "energy_above_hull_meV_per_atom": 25, "magnetic_order": "none"}, "notes_on_the_results": {"notes": ["The remaining notes are on the crystal's structure and ground state.", "The crystal lies 25 meV per atom above another structure of this formula, a measured one (COD 9005807) in space group Fd-3m."]}, "run_times": {"this_property": ["Our DFT code, r²SCAN single point with Bader charges (42 atoms, 144 k-points): 23 s on 16 vCPUs (AMD EPYC)."]}}